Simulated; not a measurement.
{"formula": "ScMg2Au4Al", "space_group": "R-3m", "property": "relaxed structure and formation energy", "method": {"name": "r²SCAN", "program": "our DFT code", "known_error": "On alloys and other crystals with few anions or none in our tests, it missed measured formation enthalpies by 0.05 eV per atom and volumes by 1.5% on average. Its competing phases and elements may have used any of our builds. Put on one zero, their energies agreed within 0.13 meV per atom in nine of ten, but about one magnetic run in fifty ended in another state."}, "notes": ["A learned potential took the relaxation's first steps, and DFT finished it. No distortion of lower symmetry was looked for, except any that an order of spins or orbitals brings, so the crystal may be unstable against one.", "The values with spin–orbit coupling rest on a further run, with no atom moved. All the others leave it out. In our tests on six compounds, our DFT code and VASP differed by 0.01 eV per atom on average in the coupling's effect on the formation energy.", "The hull is built from a list of measured and predicted phases of these elements, in the same method. Most of those were relaxed by a learned potential and then loosely by DFT, which in a few left the potential's cell as it was.", "In our tests the cohesive energies of 22 transition metals missed by 0.4 eV per atom on average, and a compound carries its elements' errors in proportion.", "The states at the Fermi level are averaged over about 0.1 eV.", "A label such as Au1 counts that element's sites, in the structure's order.", "The formation energy is relative to hcp Sc (ferromagnetic in r²SCAN, unlike the real metal; the moments lower that metal by about 40 meV per Sc atom), hcp Mg, fcc Au and fcc Al.", "Our list of phases has no other structure of this formula, so none was compared."], "values": {"formation_energy_eV_per_atom": -0.619, "energy_above_hull_meV_per_atom": 68, "cohesive_energy_eV_per_atom": 3.71, "band_gap_eV": 0.0, "states_at_fermi_level_per_eV_per_atom": 0.39, "unenhanced_sommerfeld_coefficient_mJ_per_K2_per_mol_of_atoms": 0.91, "density_g_per_cm3": 10.74, "volume_Å3_per_atom": 17.55, "magnetic_order": "none", "formation_energy_with_spin_orbit_eV_per_atom": -0.641, "band_gap_with_spin_orbit_eV": 0.0, "states_at_fermi_level_with_spin_orbit_per_eV_per_atom": 0.36, "dimensions_of_bonding": 3, "is_polar": false, "nearest_neighbours_Å": {"Au–Al": 2.72, "Mg–Au": 2.78, "Sc–Au": 2.88}, "neighbours": {"Sc": "8 Au (6 at 2.88 and 2 at 2.90 Å) and 6 Mg at 3.28 Å", "Mg": "8 Au (3 at 2.78, 4 at 2.83 and 1 at 3.05 Å), 3 Al at 3.27 Å and 3 Sc at 3.28 Å", "Au1": "3 Al at 2.81 Å, 4 Mg at 2.83 Å, 1 Sc at 2.90 Å and 6 Au (3 at 3.20 and 3 at 3.24 Å)", "Au2": "1 Al at 2.72 Å, 4 Mg (3 at 2.78 and 1 at 3.05 Å), 3 Sc at 2.88 Å and 3 Au at 3.20 Å", "Al": "8 Au (2 at 2.72 and 6 at 2.81 Å) and 6 Mg at 3.27 Å"}, "lowest_mixture_of_other_formulas": [{"formula": "MgAu", "space_group": "Pm-3m", "share_of_atoms": 0.5, "formation_energy_eV_per_atom": -0.61, "structure_is_from": "the Materials Project"}, {"formula": "ScAu2", "space_group": "I4/mmm", "share_of_atoms": 0.25, "formation_energy_eV_per_atom": -0.874, "structure_is_from": "the Materials Project"}, {"formula": "AuAl2", "space_group": "Fm-3m", "share_of_atoms": 0.125, "formation_energy_eV_per_atom": -0.483, "structure_is_from": "the Materials Project"}, {"formula": "ScAuAl", "space_group": "P-62c", "share_of_atoms": 0.125, "formation_energy_eV_per_atom": -0.824, "structure_is_from": "the Materials Project"}], "energy_above_that_mixture_meV_per_atom": 68}, "structure": {"cell": {"a": 4.599, "c": 23}, "sites": [["Sc", "3a", 0, 0, 0], ["Mg", "6c", 0, 0, 0.2494], ["Au", "6c", 0, 0, 0.1263], ["Au", "6c", 0, 0, 0.3818], ["Al", "3b", 0, 0, 0.5]], "relaxed_in": "r²SCAN", "before_relaxation": {"source": "a calculated one from the Alexandria database", "space_group": "R-3m", "cell": {"a": 4.639, "c": 23.213}, "sites": [["Sc", "3a", 0, 0, 0], ["Mg", "6c", 0, 0, 0.2497], ["Au", "6c", 0, 0, 0.1261], ["Au", "6c", 0, 0, 0.3816], ["Al", "3b", 0, 0, 0.5]]}}, "notes_on_the_results": {"notes": ["No lower state came from starting with parallel or opposed spins."]}, "run_times": {"relaxation_and_ground_state": ["The learned potential PET-MAD, first guess at the structure, which DFT may not use (8 atoms): 14 s on 4 vCPUs (AMD EPYC).", "Our DFT code, r²SCAN single point, 7 runs: from 8 s (8 atoms, 256 k-points, light settings) to 21 s (16 atoms, 128 k-points, spin-polarised, light settings) on 4 vCPUs (AMD EPYC), summing to 86 s.", "Our DFT code, r²SCAN single point, 2 runs (16 atoms, 128 k-points, spin-polarised, light settings): 11 to 13 s each on 16 vCPUs (AMD EPYC).", "Our DFT code, r²SCAN relaxation (8 atoms, 256 k-points, 5 steps): 17 s on 4 vCPUs (AMD EPYC).", "Our DFT code, r²SCAN relaxation (8 atoms, 784 k-points, 4 steps): 12 s on 16 vCPUs (AMD EPYC).", "Our DFT code, r²SCAN single point with band energies (8 atoms, 392 k-points, bands at 154 k-points): 20 s on 4 vCPUs (AMD EPYC).", "Our DFT code, r²SCAN single point with density of states (8 atoms, 196 k-points, 1,568-point k-mesh for the density of states): 13 s on 4 vCPUs (AMD EPYC).", "Our DFT code, r²SCAN+SOC single point with density of states (8 atoms, 196 k-points, 1,568-point k-mesh for the density of states): 24 s on 16 vCPUs (AMD EPYC).", "Together these used 26 vCPU-minutes."]}}